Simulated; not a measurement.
{"formula": "Bi12SiO20", "space_group": "I23", "property": "point defect", "of": {"defect": "Cl on O's site", "site": ["O", "8c", 0.1972, 0.1972, 0.1972]}, "method": {"name": "r²SCAN supercell at one k-point, searched from several starting structures in PBEsol, relaxed in VASP, given its energies by single points in our DFT code, corrected for its size, and set against HSE06's band edges", "program": "VASP 6.6.1 for the supercells' structures, with our DFT code for their energies, our DFT code for the band edges and the permittivity, and pydefect 0.10.1 for the correction", "known_error": "Twenty donors' levels were 0.15 eV from measured ones on average, but the seven deeper than 0.1 eV were 0.4 off and the worst 1.4; formation energies were 0.5 eV off for Schottky and Frenkel pairs, nearly all in halides, and a like calculation of neutral oxygen vacancies was 0.8 eV off. All those tests but the oxygen vacancies' had VASP's energies for the supercells, and not our DFT code's. The cells weren't relaxed again in our DFT code, which would usually change the energies only slightly."}, "notes": ["Only the nearest neighbours are listed, so longer bonds may be left out. In such a compound of Bi, HSE06's gap may be too wide as well as too narrow, and the levels' depths err with it. The edges' error also passes into the formation energies of charged states, and of those with a shallow or localised carrier.", "The remaining notes are on the crystal's structure and ground state.", "With spin–orbit coupling a gap in r²SCAN is usually too narrow, so it needn't be nearer the real one than the gap without."], "caution": "Some of these results are doubtful; see the notes after them.", "structure": {"cell": {"a": 10.147}, "sites": [["Bi", "24f", 0.0162, 0.1759, 0.3178], ["Si", "2a", 0, 0, 0], ["O", "8c", 0.1972, 0.1972, 0.1972], ["O", "8c", 0.4061, 0.4061, 0.4061], ["O", "24f", 0.0136, 0.3667, 0.7503]], "relaxed_in": "r²SCAN", "starting_structure": "a measured one from the Crystallography Open Database"}, "values": {"host_band_gap_eV": 3.61, "stable_charges": [1, 0], "further_charges_may_be_stable": true, "transition_levels": [{"charges": "+1/0", "above_valence_band_eV": null, "below_conduction_band_eV": null}], "formation_energy_with_fermi_level_at_valence_band_top_eV": {"+1": -0.64, "0": null}, "formation_energy_with_fermi_level_in_mid_gap_eV": 1.17, "growth_for_these_energies": {"favours_the_defect": "most", "chemical_potentials_from_elements_at_0_K_eV": {"Cl": -2.19, "O": -2.17}, "in_equilibrium_with": ["elemental Bi", "solid Bi₄Si₃O₁₂ from the Materials Project", "solid Bi₂₄O₃₁Cl₁₀ from the Materials Project"]}, "unpaired_electrons": {"+1": 0, "0": 1}}, "ground_state": {"method": "r²SCAN", "program": "our DFT code", "energy_above_hull_meV_per_atom": 0, "magnetic_order": "none"}, "notes_on_the_results": {"notes": ["Charges from +1 to −1 were calculated, in a supercell of 66 atoms whose images lie 10.1 Å apart. There, at one mean-value k-point, away from Γ, VASP relaxed ten defect structures with PBEsol, and then, with r²SCAN, the best at each charge that the defect held. A relaxation stops, often at its first step in the second functional, once it is predicted to gain under 4 meV more in the first or 8 meV in the second, and that gain is counted. One that runs out of steps may have up to 50 meV left. The size correction (after Kumagai and Oba) uses a static permittivity of 42. Of three sites it is on the one that is lowest at a charge of +1, by 0.32 and 0.81 eV in PBEsol. Its other charges were started only there, and on another site its levels may differ.", "Aligned by the mean electrostatic potential, HSE06's valence-band top lies 0.53 eV below r²SCAN's, and its conduction-band bottom 0.20 eV above r²SCAN's, whose gap is 2.88 eV with the supercell's settings. These values leave out spin–orbit coupling, which narrows the ground state's gap by 0.35 eV. Unless it is said below, a deep level stays put while those edges move, so its depth changes by that edge's shift.", "The formation energies and levels are from single points in our DFT code with r²SCAN, at the same k-point, on the structures that VASP relaxed: the perfect cell's and the defect's at a charge of +1, and also as the trapped electron distorts it. The elements' energies are our DFT code's too, as the chemical potentials are. The structures, the spins, the orbitals that decide which states count and the relaxation that follows a capture are VASP's. So are r²SCAN's own gap and band edges above.", "It isn't known whether the defect can turn negative.", "At a charge of +1, it has 6 Bi at 2.78 to 3.19 Å and 7 O at 2.96 to 3.26 Å, where O had 3 Bi at 2.22 Å and 6 O at 2.80 to 3.05 Å, and lies 0.3 Å off the site. At a charge of 0 the defect has the localised electron. 34% of its orbital is on one Bi, with 11% on another Bi and 8% on one O nearby. The first Bi's 3 bonds to O, of 2.10 to 2.25 Å, lengthen by between 0.04 and 0.19 Å, and its bond to Cl, of 2.78 Å, lengthens by 0.05 Å.", "The following capture's numbers are only for information, and aren't settled, since the energy of one of its two charges isn't. At a charge of 0 the defect can capture a hole from the valence-band top, which frees 3.41 eV. The atoms then move, by 4.3 amu^½ Å in mass-weighted distance, and give 0.68 eV to phonons, so the emission peaks at 2.73 eV. Of that relaxation, 0.26 eV is the correction for the cell's size, mostly for the ions' polarisation beyond it. The motion and its forces are only those within the cell. By the forces that set off that motion, the phonons' mean energy is 44 meV, and so the Huang–Rhys factor is 16. That makes the band 0.40 eV wide at half its height in the cold, and 0.49 eV at 300 K. The two states' parabolas cross 2.8 eV up, which is the classical barrier to capture without light. Any error in HSE06's gap passes into these energies.", "At a charge of −1 the extra electrons spread widely from each of the search's usual starting structures that settled in PBEsol, whose conduction band lies too low. So four distorted starting structures were relaxed again at a k-point where that band lies 0.48 eV higher. The lowest structure that kept those electrons localised gave no such state back at the usual k-point, with its atoms held. A DX centre isn't ruled out.", "At a charge of 0 the electron is loosely trapped. In our tests such ones came out up to 1.1 eV deeper than in HSE06, so that charge's energy and levels aren't settled.", "These numbers aren't settled, and are only for information. With the Fermi level at the valence-band top, the formation energy came out at 2.77 eV at a charge of 0. A localised carrier's energy is from an orbital of the distorted cell without it, and moves with its band edge from r²SCAN to HSE06. Counted from the valence-band top, the runs put the level (+1/0) at 3.41 eV.", "Cl₂ and O₂ are taken as no richer than at 1000 K and 1 bar, and all else is at 0 K. With the Fermi level less than 0.64 eV above the valence-band top its energy is below zero, so it would form until it had pushed the Fermi level back.", "The remaining notes are on the crystal's structure and ground state.", "The ground state's band edges weren't searched for again with spin–orbit coupling, so its gap with that may be too wide.", "Without spin–orbit coupling, a wide gap in r²SCAN of an oxide of Bi is typically within about 10% of the measured edge of absorption."]}, "run_times": {"this_property": ["Our DFT code, r²SCAN single point (33 atoms, 5×5×5 k-mesh): 23 s on 16 vCPUs (AMD EPYC).", "Our DFT code, r²SCAN single point, 3 runs (66 atoms, 1 k-point): from 23 s to 31 s (charged cell) on 4 vCPUs (Intel Xeon), summing to 77 s.", "Our DFT code, HSE06 single point with band energies (33 atoms, 3×3×3 k-mesh, bands at 2 k-points): 2.2 min on 16 vCPUs (AMD EPYC).", "Our DFT code, r²SCAN single point with band energies, 2 runs (33 atoms, 32 k-points): 27 s (bands at 4 k-points) and 37 s (bands at 12 k-points) on 4 vCPUs.", "Our DFT code, r²SCAN DFPT Γ-point phonons, permittivity and Born charges with their ground state (33 atoms, 3×3×3 k-mesh, further k-points of its own for the field's response): 2.7 min on 16 vCPUs (AMD EPYC).", "pydefect, finite-size charge corrections, 14 runs: 2 to 4 s each on 4 vCPUs, summing to 35 s.", "Its runs, timed or not, include those on the perfect crystal, and any on an element, but not those behind its hull of competing phases."]}}